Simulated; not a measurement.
{"formula": "Mo3MnGa2C2", "space_group": "P3m1", "property": "surface energy and work function", "of": {"face": "(0 0 0 1)", "terminations": ["Mn, with C at 1.00 Å beneath it as cut", "Ga, with Mo at 2.09 Å, C at 3.28 Å, Mo at 4.46 Å, Ga at 6.58 Å and Mo at 8.72 Å beneath it as cut"]}, "method": {"name": "r²SCAN on a slab", "program": "dft", "known_error": "In our r²SCAN tests on four faces of Fe and Ni, work functions were 0.25 to 1.0 eV too low, and Fe's mean surface energy matched measurement; other magnets' are untested."}, "notes": ["The slab was started in the crystal's magnetic order, and no other was tried at the face.", "The surface stress is rough: in our test on one face of a metal, it went from 0.8 to 1.9 N/m with the mesh and the thickness.", "The moments are sizes, for each element's outermost atoms, however deep those lie. Each is within a sphere whose radius is about 0.4 of its atom's shortest bond, so a change in that bond at the face changes the value by that alone.", "The cut breaks 37.8 Mn–Ga (2.66 Å) bonds per nm², for the two new faces together.", "The slab's two sides differ, so its energy and stress are their means, and any pair of numbers is in the order of the terminations.", "The slab is bare and stoichiometric. A learned potential (PET-OMat) chose its cut and starting positions, from which r²SCAN relaxed it, with its middle held. A reconstruction may have been missed, and no other thickness was tried.", "The remaining notes are on the crystal's structure and ground state.", "r²SCAN can give a metal moments that are too large, or that the real one lacks, and can choose the wrong order."], "caution": "The crystal's structure or ground state is in some doubt; see the notes after the results.", "structure": {"cell": {"a": 3.026, "c": 12.918}, "sites": [["Mo", "1a", 0, 0, 0], ["Mo", "1a", 0, 0, 0.3295], ["Mo", "1b", "1/3", "2/3", 0.5129], ["Mn", "1b", "1/3", "2/3", 0.8304], ["Ga", "1a", 0, 0, 0.675], ["Ga", "1b", "1/3", "2/3", 0.1657], ["C", "1c", "2/3", "1/3", 0.4212], ["C", "1c", "2/3", "1/3", 0.9082]], "relaxed_in": "r²SCAN", "starting_structure": "a calculated one from the Open Quantum Materials Database", "slab": {"atoms": 8, "thickness_A": 12.9, "surface_cell": {"a": 3.03, "b": 3.03, "gamma": 120.0}}}, "values": {"mean_surface_energy_J_per_m2": 1.86, "work_function_eV": [4.3, 4.72], "mean_tensile_surface_stress_averaged_over_directions_N_per_m": 1.2, "outer_atoms_move_out_from_slab_middle_A": [{"Mn": -0.06}, {"Ga": 0.07}], "moment_within_spheres_of_topmost_atoms_μB": [{"Mn": 2.68}, {"Mn": 2.68}], "their_moment_within_spheres_in_the_crystal_μB": [{"Mn": 2.5}, {"Mn": 2.5}]}, "ground_state": {"method": "r²SCAN", "program": "dft", "energy_above_hull_meV_per_atom": 53, "magnetic_order": "ferromagnetic", "kind_of_order_is_decided_in_this_method": false}, "notes_on_the_results": {"notes": ["The remaining notes are on the crystal's structure and ground state.", "The magnetic order is undecided, since the lowest states are too close to rank with confidence."]}, "run_times": {"this_property": ["The learned potential PET-OMat, first guess at the structure, which DFT may not use (8 atoms): 10 s on 4 vCPUs (AMD EPYC).", "The learned potential PET-OMat, screening and relaxations of candidate slabs, 3 runs (at most 96 atoms): from 21 s (1 face) to 3.0 min (14 faces) on 16 vCPUs (AMD EPYC), summing to 4.4 min.", "r²SCAN relaxation in a fixed cell, 3 runs (spin-polarised, cell with vacuum): from 26 s (8 atoms, 144 k-points, 5 steps) to 2.4 min (32 atoms, 36 k-points, 6 steps) on 16 vCPUs, summing to 4.2 min.", "r²SCAN single point, 5 runs (spin-polarised): from 70 s (8 atoms, 1,944 k-points) to 6.7 min (32 atoms, 90 k-points, cell with vacuum) on 16 vCPUs (Intel Xeon), summing to 18 min.", "r²SCAN single point (8 atoms, 324 k-points, spin-polarised, cell with vacuum): 72 s on 4 vCPUs (Intel Xeon).", "Together these used 7.1 vCPU-hours.", "These runs were for 3 cuts of its faces together."]}}